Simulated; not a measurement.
{"formula": "SrCa(O2)2", "space_group": "C2/m", "property": "refractive index and optical absorption", "method": {"name": "r²SCAN by independent particles, moved to HSE06's gap, without excitons, local fields, phonons or spin–orbit coupling", "program": "dft", "known_error": "In our tests on 54 crystals with direct gaps over 1.2 eV, it missed the refractive index measured below the gap by 3% on average, while Abbe numbers were about a quarter too high, and absorption near the edge was often only half the measured."}, "notes": ["Local fields, which are strong in a molecule or a molecular ion, would lower the index most along its bonds, and can halve the birefringence.", "Coordinates of k are in the reciprocal axes of the conventional cell.", "The remaining notes are on the crystal's structure and ground state.", "The gap in r²SCAN is typically 20 to 30% too narrow, by our tests."], "structure": {"cell": {"a": 6.164, "b": 4.777, "c": 5.591, "beta": 92.58}, "sites": [["Sr", "2a", 0, 0, 0], ["Ca", "2d", 0, 0.5, 0.5], ["O", "4i", 0.1102, 0, 0.452], ["O", "4i", 0.4127, 0, 0.0882]], "relaxed_in": "r²SCAN", "starting_structure": "a calculated one from the Open Quantum Materials Database"}, "values": {"refractive_index_at_long_wavelengths": 1.73, "electronic_permittivity": 2.98, "refractive_index_at_589_nm": 1.75, "refractive_index_at_589_nm_by_polarisation": {"at 36° from c": 1.68, "along b": 1.69, "at 34° from a": 1.87}, "birefringence_at_long_wavelengths": 0.187, "birefringence_at_589_nm": 0.196, "abbe_number": 49, "onset_of_direct_absorption_at_1_per_μm_eV": 4.59, "onset_above_band_gap_eV": 0.19, "onset_of_direct_absorption_at_10_per_μm_eV": 6.33, "direct_absorption_at_589_nm_per_μm": 0, "efficiency_of_an_ideal_solar_cell_0.5_μm_thick_by_direct_absorption_percent": 0.0}, "ground_state": {"method": "r²SCAN", "program": "dft", "energy_above_hull_meV_per_atom": 37, "magnetic_order": "none"}, "notes_on_the_results": {"notes": ["Every transition is moved up by 1.52 eV, which makes the least direct gap 4.51 eV, as in HSE06. The band gap in HSE06 is 4.40 eV, and without phonons nothing is absorbed between the two.", "The transition across r²SCAN's least direct gap, at the zone-boundary point k = (0.5, 0.5, −0.5), is weak: its Kane energy 2|p|²/m is 0.14 eV, as a mean over polarisations. No transition at that point up to 3.0 eV higher has a mean Kane energy of 1 eV.", "Some polarisation reaches 1 per μm at 4.54 eV, and at 4.87 eV all of them do, a spread of 0.33 eV. The first polarisation lies perpendicular to the ab plane and the last nearly perpendicular to the bc plane, 79° apart.", "Up to 12 eV, the mean ε₂, smoothed, has a peak of 4.8 at 10.9 eV.", "The onsets share the error of HSE06's gap. In our tests on crystals other than halides to which it gave 4 to 6 eV, HSE06 missed 14 measured band gaps by 0.4 eV on average, nearly always too narrow, and 28 edges of absorption by as much, either way.", "The remaining notes are on the crystal's structure and ground state.", "Another structure of this formula, one from OQMD in space group C2, lies 19 meV per atom below the crystal."]}, "run_times": {"this_property": ["HSE06 single point with band energies (6 atoms, 108 k-points, bands at 6 k-points): 14 s on 16 vCPUs (AMD EPYC).", "r²SCAN single point with independent-particle optics, 2 runs (6 atoms, 196 k-points): 7 s (1 k-point for the optics, 21 empty bands) and 2.3 min (29 empty bands) on 4 vCPUs (AMD EPYC).", "Together these used 13 vCPU-minutes."]}}